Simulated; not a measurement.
{"title": "A matched pair for the selective deposition of Al₂O₃: AlMe₃, with SiMe₃(NMe₂) as the inhibitor, on Ru(0001) and on Al₂O₃", "precursor": "AlMe₃ [trimethylaluminium]", "inhibitor": "SiMe₃(NMe₂) [(dimethylamino)trimethylsilane]", "co-reactant": "H₂O [water]", "series": ["Selective deposition: each precursor, after SiMe₃(NMe₂) [(dimethylamino)trimethylsilane], on two surfaces. The first is bare Ru(0001), and the second is amorphous Al₂O₃ with 7.2 OH per nm²", "Selective deposition: AlMe₃ [trimethylaluminium], after each inhibitor, on two surfaces. The first is bare Ru(0001), and the second is amorphous Al₂O₃ with 7.2 OH per nm²"], "method": "Plane-wave PAW DFT, on periodic slabs. Learned potentials quenched any glass and proposed the poses and paths, and r²SCAN+rVV10 refined the lowest, so it gives the structures, bond lengths and charges. The other functionals' energies are single points on those structures, with hybrids only where the slab has a gap. A lower pose or path may exist, and only a few sorts of first reaction were searched. On a layer those were up to three sorts at what is left of the surface, and one attack on the inhibitor.", "known_errors": "Such calculations failed our test of whether they predict a measured selectivity. A kinetic rule, which we fixed beforehand, turned their energies into a call of growth on one surface, on the other, or with no selectivity. It was right for 22 of 50 published cases (44%), where always saying “no selectivity” is right for 25. Of the 25 selective cases it got 6 and had 3 backwards, and it called 9 of the other 25 selective. Where all the functionals agreed it was right for 19 of 38. On 24 further cases it got 11, as does that same guess. This tests the slabs, the energies and that rule together, and says nothing of any one energy's accuracy. The simpler comparisons of rates that are given here weren't tested themselves, and neither they nor the methods' agreement should be read as a forecast of whether or where a film grows. Each surface is one small, ideal patch, which is taken to stay as it is. A rate is that of the most reactive site that was found, however scarce, so a face with few such sites can seem as reactive as one with many. Steps, grain boundaries, dirt, later reactions, the precursor's decomposition in the gas and the growth of nuclei are left out, so a ratio of first steps' rates isn't a film's selectivity. This method's transition states missed our check against measurements: r²SCAN+rVV10 put 18 of 19, mostly of small molecules on silicon and metals, lower against the gas than experiments do, and was off by 0.38 eV on average (76% of their mean size, or 3.7 decades in a rate at 250 °C), and rev-vdW-DF2 by 0.30 eV (59%). A second check judged r²SCAN+rVV10's mean errors by pass marks that we fixed beforehand. Its measurements are mostly of small molecules, and its desorptions mostly of weakly bound ones, near 200 K. The 55 free-energy barriers to desorption from metals were 22% off, mostly too high, which passes, but is no better than guessing one value for all (rev-vdW-DF2 was 30% off, mostly too low, and misses). Without Au and Ag r²SCAN+rVV10's error is 32%, which would miss. The 31 on bare oxides and graphite were 18% off, which passes (rev-vdW-DF2 was 29% off, and misses). The 20 prefactors of desorption were 1.5 decades off, mostly too high, which only just passes, but is no better than guessing one value for all. The 16 free-energy barriers to a first reaction on metals were 26% off, mostly too low, which misses (rev-vdW-DF2 was 26% off, mostly too low, and misses). The 14 free-energy barriers to a layer's decomposition on metals were 51% off, mostly too high, which misses, and is no better than guessing one value for all (rev-vdW-DF2 was 50% off, and misses). The worst was four times too high, in a perfect layer that left its fragments no free site, and 3 more layers gave no value. The 10 chances that a precursor reacts at a collision were 4.2 decades off, too high in 8, which misses, and is no better than guessing one value for all (rev-vdW-DF2 was 4.0 decades off, too high in 8, and misses). About half of those references are our estimates from the dose that saturates a face, whereas the calculation is for its best site. The 12 chances that H₂ or CH₄ reacts at a collision with a metal were 1.6 decades off, too high in 12, which passes (rev-vdW-DF2 was 1.0 decades off, too high in 10, and passes). The 43 full layers' densities were 27% off, which misses. On metals the outcome was right for 42 of 43 molecules that react on heating, and 18 of 27 that leave whole, which misses. Another 5 of its slowest cases hadn't ended. No rate was checked for a precursor of Mo, Ru or Hf, on a native oxide, or for any precursor on a layer. The Al₂O₃ slab isn't in its lowest form. The values here count from the slab as it was prepared, unless they say otherwise.", "definitions": "Energies are electronic ones, in eV, with no zero-point term. A binding energy, a top and a reaction energy count from the surface and the molecule apart, and are negative where they lie lower. A reaction's top is its highest saddle, or what stands in for one, and its products may lie higher still. Its barrier is that top above the whole molecule's bound state, as it's given. No barrier was searched between that state and the gas or a path's start, so the desorption barrier is taken as the binding's size. A reaction's values are those of the site where its path was followed, and its product may lie lower at another. A table of the fastest reaction's rates takes each method's own fastest at each temperature. But on a layer each reaction's way in from the gas was followed too, and gives the top where it's the harder step. A layer's loss counts from the intact layer, with any co-reactant apart. It's that of one of the better-held molecules, so a weaker one may go sooner, and the last ones later. A method that has no value for it is given r²SCAN+rVV10's in the fates. Those and the uptakes are a freshly dosed layer's, before any co-reactant. A star marks what is bound to the surface, and ·H a molecule or ligand that has taken up a hydrogen.", "rates": {"about": "Rates are by transition-state theory, from each named method's energies on r²SCAN+rVV10's structures, with a value for each temperature. The spread is the range of the methods' logarithms. rev-vdW-DF2 and optB88-vdW are close kin, so their agreement shows little. Gases are ideal, with their translation, rigid rotation, symmetry number and spin. Calculated vibrations are r²SCAN+rVV10's harmonic ones, of the whole molecule and of the surface's light atoms that it engages. A small imaginary one counts as real, and any under 50 cm⁻¹ is raised to that. Estimated vibrations come from a rule of ours, which turns a gas's rigid motions into soft vibrations and is fitted to calculated ones, so their prefactors are only typical ones. On 919 calculated states, most of them outside that fit, it misses the free energy's thermal part by 12% on average (about 13-fold in a rate at 280 °C), and by far more with bulky ligands, so it's shifted to match a like calculated state where there is one. For a bulky precursor that is bonded or reacting on an insulator's layer, that shift instead comes from fits of ours to how tightly its structure is held, made on about 4,000 calculated states. With each face left out in turn, they miss those states' thermal part by 5% on average (about threefold in a rate at 250 °C). They're less sure in the most crowded states, and at a top that is no saddle. On a conductor's layer the same fits are used, and are less sure, since they were made on insulators. They're corrected there by half of their mean miss on the clean face, for that precursor or else for others. Every site is taken to cover 0.2 nm², to match the calculated one, to ignore its neighbours and to trap each molecule that strikes it while it's empty. Desorption follows from that by detailed balance. “At once” marks a constant over kT/h, about 10¹³ s⁻¹, where this theory fails and no spread is given. A reaction's rate is how fast an unreacted site is converted for good, if that were its only reaction. A product can fall back until its by-product leaves, or until a further step uses it up, which is assumed to take a second. Only the time that a site spends unreacted is counted, so a rate can exceed that step's. A reaction with no barrier, whose product lies below the bound molecule, is taken straight from the gas, with no wait as that molecule, so its rate is an upper limit. A layer's group that leaves as a molecule counts as lost only once it's in the gas. An H atom that splits off an arriving molecule on a metal is assumed not to return. The rate includes the wait for a molecule, so it can't exceed the collisions, and methods that all reach that limit may still differ on the barrier. Tunnelling, other conformers and a weakly bound molecule's free gliding are left out, so the spread isn't the whole error. These are single steps on an ideal face, and not rates of growth.", "celsius": [150, 250, 350], "pressures_Pa": {"precursor": 10, "inhibitor": 100, "co-reactant": 100}}, "surfaces": {"Ru(0001)": {"is": "bare Ru(0001)", "work_function_eV": {"r²SCAN+rVV10": 5.15}}, "Al₂O₃": {"is": "amorphous Al₂O₃ with 7.2 OH per nm²", "note": "This is one patch of 1.1 nm² of one glass, whose sites differ from each other and from other patches'.", "slab's_band_edges_from_the_vacuum_eV": {"r²SCAN+rVV10": {"highest_filled": -6.72, "lowest_empty": -2.14}, "HSE06-D3(BJ)": {"highest_filled": -7.6, "lowest_empty": -1.92}}}}, "precursor_on_the_clean_surfaces": {"Ru(0001)": {"cell": "1.01 nm², 64 atoms before the gas, 3×3 k-points and 510 eV", "whole_molecule": {"held_by": "3 bonds between its Al and the face's Ru and 3 bonds between its C and the face's Ru", "shortest_distances_Å": {"its Al to the face's Ru": 2.47, "its C to the face's Ru": 2.33}, "its_most_stretched_bond": "Al–C, by 8%", "bader_charge_of_the_bound_molecule_e": 0.41, "binding_energy_eV": {"r²SCAN+rVV10": -2.29, "rev-vdW-DF2": -1.81, "optB88-vdW": -1.68, "spread": "0.61 eV (27%)"}, "vibrations": "calculated", "desorption": {"log10_prefactor_per_second_at_250_C": 19.2, "log10_rate_constant_per_second": {"r²SCAN+rVV10": [-7.6, -2.5, 1.0], "rev-vdW-DF2": [-1.8, 2.2, 4.9], "optB88-vdW": [-0.3, 3.5, 6.0], "spread": [7.3, 6.0, 5.0]}}}, "fastest_reaction_by_r²SCAN+rVV10_at_250_C": {"equation": "AlMe₃ → AlCH₃* + CH₃* + CH₃*, in which further bonds part too", "doubts": ["Some of these results are doubtful; see the notes after them."], "sort": "scission of its Al–Me bond", "bader_charge_of_the_gas's_atoms_at_its_end_e": 0.51, "reaction_energy_eV": {"r²SCAN+rVV10": -3.35, "rev-vdW-DF2": -2.96, "optB88-vdW": -2.66, "spread": "0.69 eV (21%)"}, "vibrations": "calculated", "notes_on_the_results": {"doubts": ["No barrier was found on the path to its product, so its rate is an upper limit.", "Bonds other than its own changed too, and the energies include that.", "Its reaction energy is that of a lower form of the product, to which no way was calculated."]}}, "other_reactions": [{"equation": "AlMe₃ → C₃H₈Al* + H*, by C–H scission", "doubts": ["Some of these results are doubtful; see the notes after them."], "notes_on_the_results": {"doubts": ["Another proposed path, which might be lower, came to nothing in DFT."]}}]}, "Al₂O₃": {"cell": "1.11 nm², 111 atoms before the gas, 1×1 k-points and 540 eV", "doubts": ["Some of these results are doubtful; see the notes after them."], "whole_molecule": {"held_by": "1 bond between its Al and the face's O", "shortest_distances_Å": {"its Al to the face's O": 1.9}, "bader_charge_of_the_bound_molecule_e": 0.04, "binding_energy_eV": {"r²SCAN+rVV10": -1.9, "rev-vdW-DF2": -1.61, "optB88-vdW": -1.78, "HSE06-D3(BJ)": -1.93, "ωB97M-V": -1.89, "spread": "0.32 eV (17%)"}, "vibrations": "calculated", "desorption": {"log10_prefactor_per_second_at_250_C": 18.7, "log10_rate_constant_per_second": {"r²SCAN+rVV10": [-2.3, 1.7], "rev-vdW-DF2": [1.2, 6.8], "optB88-vdW": [-0.9, 2.9, 5.4], "HSE06-D3(BJ)": [1.4, 4.2], "ωB97M-V": [-2.2, 1.8]}}}, "fastest_reaction_by_r²SCAN+rVV10_at_250_C": {"equation": "O–H* + AlMe₃ → O–AlMe₂* + CH₄", "doubts": ["Some of these results are doubtful; see the notes after them."], "sort": "exchange of its Me with the face's O–H", "lengths_at_its_top_Å": {"O–H, parting": 1.27, "Al–C, parting": 2.11, "H–C, forming": 1.4, "Al–O, forming": 3.12}, "reaction_energy_with_the_by_product_in_the_gas_eV": {"r²SCAN+rVV10": -3.37, "rev-vdW-DF2": -3.1, "optB88-vdW": -3.31, "HSE06-D3(BJ)": -3.34, "ωB97M-V": -3.35, "spread": "0.27 eV (8%)"}, "desorption_barrier_of_the_by_product_eV": {"r²SCAN+rVV10": 0.2, "rev-vdW-DF2": 0.19, "optB88-vdW": 0.27, "HSE06-D3(BJ)": 0.23, "ωB97M-V": 0.22, "spread": "0.08 eV (40%)"}, "vibrations": "calculated", "log10_prefactor_per_second_at_250_C": 12.8, "notes_on_the_results": {"doubts": ["Another proposed path, which might be lower, came to nothing in DFT."]}}, "other_reactions": [{"equation": "AlMe₃ → AlMe₂* + Me*", "doubts": ["Some of these results are doubtful; see the notes after them."], "r²SCAN+rVV10": {"reaction_energy_eV": -1.95}, "notes_on_the_results": {"doubts": ["At 250 °C its product mostly falls back.", "Its reaction energy is that of a lower form of the product, to which no way was calculated."]}}], "notes_on_the_results": {"doubts": ["One of the face's protons moved to, or well towards, another atom under the bound molecule. The binding includes that, and no barrier to it was searched for."]}}}, "inhibitor_on_the_clean_surfaces": {"Ru(0001)": {"cell": "1.01 nm², 64 atoms before the gas, 3×3 k-points and 510 eV", "whole_molecule": {"held_by": "1 bond between its N and the face's Ru", "shortest_distances_Å": {"its N to the face's Ru": 2.35}, "its_most_stretched_bond": "Si–N, by 5%", "bader_charge_of_the_bound_molecule_e": 0.03, "binding_energy_eV": {"r²SCAN+rVV10": -1.45, "rev-vdW-DF2": -1.1, "optB88-vdW": -1.15, "spread": "0.35 eV (24%)"}, "vibrations": "calculated", "desorption": {"log10_prefactor_per_second_at_250_C": 18.7, "log10_rate_constant_per_second": {"r²SCAN+rVV10": [1.7, 5.0, 7.2], "rev-vdW-DF2": [5.9, 8.4, 10.0], "optB88-vdW": [5.3, 7.9, 9.6], "spread": [4.2, 3.4, 2.8]}}}, "fastest_reaction_by_r²SCAN+rVV10_at_250_C": {"equation": "SiMe₃(NMe₂) → C₅H₁₄NSi* + H*, by C–H scission", "doubts": ["Some of these results are doubtful; see the notes after them."], "sort": "scission of one of its C–H bonds", "lengths_at_its_top_Å": {"C–H, parting": 1.45}, "bader_charge_of_the_gas's_atoms_at_its_end_e": -0.6, "reaction_energy_eV": {"r²SCAN+rVV10": -2.25, "rev-vdW-DF2": -1.81, "optB88-vdW": -1.68, "spread": "0.57 eV (25%)"}, "vibrations": "calculated", "log10_prefactor_per_second_at_250_C": 12.0, "notes_on_the_results": {"doubts": ["Its reaction energy is that of a lower form of the product, to which no way was calculated."]}}, "other_reactions": [{"equation": "SiMe₃(NMe₂) → SiMe₃* + NMe₂*", "doubts": ["Some of these results are doubtful; see the notes after them."], "r²SCAN+rVV10": {"reaction_energy_eV": -2.14}, "notes_on_the_results": {"doubts": ["No path was found.", "On its path the molecule comes near its periodic image, so the values include that contact.", "Its reaction energy is that of a lower form of the product, to which no way was calculated."]}}]}, "Al₂O₃": {"cell": "1.11 nm², 111 atoms before the gas, 1×1 k-points and 540 eV", "whole_molecule": {"held_by": "1 bond between its N and the face's Al", "shortest_distances_Å": {"its N to the face's Al": 2.11}, "its_most_stretched_bond": "Si–N, by 6%", "bader_charge_of_the_bound_molecule_e": 0.01, "binding_energy_eV": {"r²SCAN+rVV10": -1.18, "rev-vdW-DF2": -1.04, "optB88-vdW": -1.27, "HSE06-D3(BJ)": -1.15, "ωB97M-V": -1.3, "spread": "0.26 eV (22%)"}, "vibrations": "calculated", "desorption": {"log10_prefactor_per_second_at_250_C": 20.1, "log10_rate_constant_per_second": {"r²SCAN+rVV10": [7.9, 10.2, 11.8], "rev-vdW-DF2": [9.6, 11.6, 12.9], "optB88-vdW": [6.8, 9.4, 11.1], "HSE06-D3(BJ)": [8.2, 10.5, 12.0], "ωB97M-V": [6.4, 9.1, 10.8], "spread": [2.5, 2.1]}}}, "fastest_reaction_by_r²SCAN+rVV10_at_250_C": {"equation": "O–H* + SiMe₃(NMe₂) → O–SiMe₃* + HNMe₂", "doubts": ["Some of these results are doubtful; see the notes after them."], "sort": "exchange of its NMe₂ with the face's O–H", "lengths_at_its_top_Å": {"O–H, parting": 1.99, "H–N, forming": 1.04, "Si–O, forming": 2.71}, "reaction_energy_with_the_by_product_in_the_gas_eV": {"r²SCAN+rVV10": -1.04, "rev-vdW-DF2": -0.95, "optB88-vdW": -1.1, "HSE06-D3(BJ)": -1.12, "ωB97M-V": -1.07, "spread": "0.17 eV (16%)"}, "desorption_barrier_of_the_by_product_eV": {"r²SCAN+rVV10": 0.86, "rev-vdW-DF2": 0.82, "optB88-vdW": 0.94, "HSE06-D3(BJ)": 0.86, "ωB97M-V": 0.81, "spread": "0.13 eV (15%)"}, "vibrations": "calculated", "log10_prefactor_per_second_at_250_C": 13.1, "notes_on_the_results": {"doubts": ["Its saddle is very loose, or another motion's."]}}, "other_reactions": [{"equation": "SiMe₃(NMe₂) → SiMe₃* + NMe₂*", "r²SCAN+rVV10": {"reaction_energy_eV": 0.02}, "notes_on_the_results": {"doubts": ["At 250 °C its product mostly falls back."]}}]}}, "inhibitor_layers": {"Ru(0001)": {"form": "a layer of SiC₅H₁₄N from SiMe₃(NMe₂), held by C–Ru and N–Ru bonds (SiMe₃(NMe₂) → SiC₅H₁₄N* + ½ H₂)", "molecules_in_the_cell": 3, "molecules_per_nm2": 1.9, "height_Å": 5.4, "bonds_to_the_face": {"C–Ru": {"for_each_molecule": 3.0, "mean_Å": 2.33}, "N–Ru": {"for_each_molecule": 1.0, "mean_Å": 2.34}}, "share_of_the_face_hidden_from_above": 0.8, "widest_opening_from_above_Å": 1.8, "widest_opening_with_one_missing_Å": 7.6, "energy_of_adding_the_first_eV": {"r²SCAN+rVV10": -1.65, "rev-vdW-DF2": -1.35, "optB88-vdW": -1.29, "spread": "0.36 eV (22%)"}, "loss_by_heat": {"equation": "C₅H₁₄NSi* → CH₂* + C₄H₁₂NSi*", "doubts": ["Only the scission of one of each molecule's Si–C bonds was searched. Its other bonds may part far sooner.", "Some of these results are doubtful; see the notes after them."], "reaction_energy_eV": {"r²SCAN+rVV10": -0.73, "rev-vdW-DF2": -0.68, "optB88-vdW": -0.59, "spread": "0.14 eV (19%)"}, "vibrations": "calculated and estimated", "log10_rate_of_crossing_its_top_per_molecule_per_second": {"r²SCAN+rVV10": [10.1, 10.6, 11.0], "rev-vdW-DF2": [10.3, 10.8, 11.1], "optB88-vdW": [9.4, 10.1, 10.5], "spread": [0.9, 0.7, 0.6]}, "notes_on_the_results": {"doubts": ["By r²SCAN+rVV10 at 250 °C its product mostly falls back, so its rate of crossing is an upper limit on its decomposing by this path.", "Another proposed path, which might be lower, came to nothing in DFT.", "In C₅H₁₄NSi* → CH₂* + C₄H₁₂NSi* nothing was followed to the gas. Its products were reached by no joined path, and may still lie far above their lowest places. So the molecule may decompose nearly as fast as it crosses that top.", "Its reaction energy is that of a lower form of the product, to which no way was calculated."]}}, "loss_by_H₂O": {"equation": "C₅H₁₄NSi* + H₂O → SiMe₃(NMe₂) + OH*", "doubts": ["Some of these results are doubtful; see the notes after them."], "reaction_energy_with_the_by_product_in_the_gas_eV": {"r²SCAN+rVV10": 0.86, "rev-vdW-DF2": 0.68, "optB88-vdW": 0.64, "spread": "0.22 eV (26%)"}, "the_same_with_the_product_settled_to_a_lower_form_which_the_rates_do_not_use_eV": {"r²SCAN+rVV10": 0.73, "rev-vdW-DF2": 0.61, "optB88-vdW": 0.6, "spread": "0.13 eV (18%)"}, "vibrations": "calculated", "log10_rate_per_molecule_per_second": {"r²SCAN+rVV10": [-1.7, -0.8, -0.2], "rev-vdW-DF2": [-2.1, -1.3], "optB88-vdW": [-2.2, -1.3, -0.6]}, "notes_on_the_results": {"doubts": ["The layer is crowded, in that its weakest molecule gains 0.4 eV less than a lone one in r²SCAN+rVV10. Any one molecule's loss can relieve that, so a fast loss may only thin the layer."]}}}, "Al₂O₃": {"form": "a layer of SiC₃H₉ from SiMe₃(NMe₂), held by Si–O bonds, in place of some of the face's H (SiMe₃(NMe₂) + H* → SiC₃H₉* + C₂H₇N)", "molecules_in_the_cell": 3, "bonds_to_the_face": {"Si–O": {"for_each_molecule": 1.0, "mean_Å": 1.63}}, "share_of_the_face_hidden_from_above": 0.8, "widest_opening_from_above_Å": 3.7, "face's_protons_left_in_the_cell": {"O–H": 5}, "energy_of_adding_the_first_eV": {"r²SCAN+rVV10": -1.11, "rev-vdW-DF2": -0.98, "optB88-vdW": -1.13, "HSE06-D3(BJ)": -1.21, "ωB97M-V": -1.12, "spread": "0.23 eV (21%)"}, "loss_by_heat": {"equation": "C₃H₉OSi* + H* → C₃H₁₀OSi", "note": "In r²SCAN+rVV10 its top is crossed far faster than this, and the rate is set by the escape of what leaves.", "reaction_energy_with_the_by_product_adsorbed_eV": {"r²SCAN+rVV10": 0.43, "rev-vdW-DF2": 0.39, "optB88-vdW": 0.38, "HSE06-D3(BJ)": 0.45, "ωB97M-V": 0.38, "spread": "0.07 eV (16%)"}, "reaction_energy_with_the_by_product_in_the_gas_eV": {"r²SCAN+rVV10": 1.61, "rev-vdW-DF2": 1.56, "optB88-vdW": 1.82, "HSE06-D3(BJ)": 1.65, "ωB97M-V": 1.65, "spread": "0.26 eV (16%)"}, "vibrations": "calculated", "log10_rate_per_molecule_per_second": {"r²SCAN+rVV10": [0.8, 4.3, 6.6], "rev-vdW-DF2": [1.3, 4.7, 7.0], "optB88-vdW": [-1.7, 2.3, 5.0], "HSE06-D3(BJ)": [0.3, 3.9, 6.3], "ωB97M-V": [0.2, 6.3]}}, "loss_by_H₂O": {"equation": "C₃H₉OSi* + H₂O → C₃H₁₀OSi + OH*", "doubts": ["Some of these results are doubtful; see the notes after them."], "reaction_energy_with_the_by_product_in_the_gas_eV": {"r²SCAN+rVV10": 0.65, "rev-vdW-DF2": 0.58, "optB88-vdW": 0.78, "HSE06-D3(BJ)": 0.81, "ωB97M-V": 0.76, "spread": "0.23 eV (35%)"}, "vibrations": "calculated", "log10_rate_per_molecule_per_second": {"r²SCAN+rVV10": [-2.3, -1.7], "rev-vdW-DF2": [-4.2, -3.1, -2.4], "optB88-vdW": [-4.2, -3.1, -2.4], "HSE06-D3(BJ)": [-5.4, -4.1], "ωB97M-V": [-4.8, -3.6]}, "notes_on_the_results": {"doubts": ["A stretch of its way has no located saddle, and a higher one may lie there."]}}}}, "precursor_on_a_full_layer": {"Ru(0001)": {"note": "These take the layer as given, though r²SCAN+rVV10 doesn't show it to stay at 150 or 250 or 350 °C.", "cell": "1.57 nm², with 163 atoms in the slab and its layer, 2×2 k-points and a cutoff of 510 eV", "doubts": ["Some of these results are doubtful; see the notes after them."], "whole_molecule": {"held_by": "bonding of its Al to an inhibitor's N", "shortest_distances_Å": {"its Al to an inhibitor's N": 2.1}, "height_of_its_Al_above_the_undisturbed_layer's_highest_heavy_atom_Å": 1.3, "bader_charge_of_the_bound_molecule_e": 0.0, "binding_energy_eV": {"r²SCAN+rVV10": -0.77, "rev-vdW-DF2": -0.61, "optB88-vdW": -0.8, "spread": "0.19 eV (25%)"}, "vibrations": "estimated", "desorption": {"log10_prefactor_per_second_at_250_C": 18.1, "log10_rate_constant_per_second": {"r²SCAN+rVV10": [9.7, 11.4, 12.4], "rev-vdW-DF2": [11.6, 12.9, "at once"], "optB88-vdW": [9.3, 11.0, 12.2], "spread": [2.3, 1.9, null]}}}, "other_reactions": [{"doubts": ["Some of these results are doubtful; see the notes after them."], "r²SCAN+rVV10": {"reaction_energy_eV": -1.78}, "notes_on_the_results": {"doubts": ["Its top is a constrained structure, and no saddle.", "At 250 °C its product mostly falls back.", "Its top is a structure with the whole precursor held where its way in between the inhibitors was hardest in the learned potential. That top, and so the barrier, are those of getting in between the inhibitors, and not of the change in bonds.", "The search moved inhibitors by up to 2.5 Å across the face, and the energies include that. No barrier to those moves was calculated, so the layer may block more than this shows.", "Other bonds changed too, or an inhibitor was pushed up, and the energies include that."]}}, {"equation": "[C₅H₁₄NSi]* + AlMe₃ → Me* + [C₅H₁₄NSi]AlMe₂*, where the inhibitor's group is in square brackets, and the product has changes beyond this equation (1 of the inhibitors' Si–C bonds parted and 1 Al–C bond formed with an inhibitor's C)", "doubts": ["Some of these results are doubtful; see the notes after them."], "r²SCAN+rVV10": {"reaction_energy_eV": -0.94}, "notes_on_the_results": {"doubts": ["Its saddle wasn't followed down to the reactants and the products.", "Other bonds changed too, or an inhibitor was pushed up, and the energies include that."]}}], "notes_on_the_results": {"doubts": ["The search moved inhibitors by up to 2.9 Å across the face, and the energies include that. No barrier to those moves was calculated, so the layer may block more than this shows."]}}, "Al₂O₃": {"note": "These take the layer as given, though r²SCAN+rVV10 doesn't show it to stay at 150 or 250 or 350 °C.", "cell": "1.11 nm², with 147 atoms in the slab and its layer, 1×1 k-points and a cutoff of 540 eV", "whole_molecule": {"held_by": "bonding of its Al to the face's O", "shortest_distances_Å": {"its Al to the face's O": 1.97}, "height_of_its_Al_above_the_undisturbed_layer's_highest_heavy_atom_Å": -1.0, "bader_charge_of_the_bound_molecule_e": 0.04, "binding_energy_eV": {"r²SCAN+rVV10": -0.9, "rev-vdW-DF2": -0.65, "optB88-vdW": -0.89, "HSE06-D3(BJ)": -0.85, "ωB97M-V": -1.03, "spread": "0.38 eV (42%)"}, "vibrations": "estimated", "desorption": {"log10_prefactor_per_second_at_250_C": 19.1, "log10_rate_constant_per_second": {"r²SCAN+rVV10": [9.9, 11.6, 12.8], "rev-vdW-DF2": [12.9, "at once", "at once"], "optB88-vdW": [10.0, 11.7, 12.9], "HSE06-D3(BJ)": [10.5, 12.1, "at once"], "ωB97M-V": [8.3, 10.4, 11.8], "spread": [4.6, null, null]}}}, "fastest_reaction_by_r²SCAN+rVV10_at_250_C": {"equation": "O–H* + AlMe₃ → O–AlMe₂* + CH₄", "sort": "exchange of its Me with the face's O–H", "lengths_at_its_top_Å": {"O–H, parting": 1.29, "Al–C, parting": 2.19, "H–C, forming": 1.33, "Al–O, forming": 2.89}, "reaction_energy_with_the_by_product_in_the_gas_eV": {"r²SCAN+rVV10": -2.28, "rev-vdW-DF2": -2.06, "optB88-vdW": -2.27, "HSE06-D3(BJ)": -2.25, "ωB97M-V": -2.33, "spread": "0.27 eV (12%)"}, "desorption_barrier_of_the_by_product_eV": {"r²SCAN+rVV10": 0.16, "rev-vdW-DF2": 0.13, "optB88-vdW": 0.22, "HSE06-D3(BJ)": 0.16, "ωB97M-V": 0.19, "spread": "0.09 eV (56%)"}, "vibrations": "calculated and estimated", "log10_prefactor_per_second_at_250_C": 12.6}, "other_reactions": [{"equation": "AlMe₃ → AlMe₂* + Me*", "doubts": ["Its way in between the inhibitors wasn't followed all the way from the gas, and may have a higher point.", "Some of these results are doubtful; see the notes after them."], "r²SCAN+rVV10": {"reaction_energy_eV": 0.17}, "notes_on_the_results": {"doubts": ["It rises to its products, with no saddle.", "At 250 °C its product mostly falls back.", "Other bonds changed too, or an inhibitor was pushed up, and the energies include that."]}}, {"equation": "O–[C₃H₉Si]* + AlMe₃ → O–AlMe₂* + [C₃H₉Si]Me, where the inhibitor's group is in square brackets", "doubts": ["Some of these results are doubtful; see the notes after them."], "r²SCAN+rVV10": {"reaction_energy_with_the_by_product_in_the_gas_eV": -0.02}, "notes_on_the_results": {"doubts": ["Other bonds changed too, or an inhibitor was pushed up, and the energies include that."]}}]}}, "precursor_on_a_layer_with_one_molecule_missing": {"Ru(0001)": {"note": "These take the layer as given, though r²SCAN+rVV10 doesn't show it to stay at 150 or 250 or 350 °C.", "cell": "1.57 nm², with 142 atoms in the slab and its layer, 2×2 k-points and a cutoff of 510 eV", "not_searched": ["No further reaction was searched, since in the learned potential the precursor reacts freely with the face itself."], "whole_molecule": {"held_by": "bonding of its Al to the face's Ru and bonding of its C to the face's Ru", "shortest_distances_Å": {"its Al to the face's Ru": 2.54}, "height_of_its_Al_above_the_undisturbed_layer's_highest_heavy_atom_Å": -2.6, "bader_charge_of_the_bound_molecule_e": 0.39, "binding_energy_eV": {"rev-vdW-DF2": -1.54, "optB88-vdW": -1.63}, "vibrations": "estimated", "desorption": {"log10_prefactor_per_second_at_250_C": 18.8, "log10_rate_constant_per_second": {"rev-vdW-DF2": [1.5, 4.8, 7.0], "optB88-vdW": [0.4, 3.9, 6.3]}}}, "fastest_reaction_by_r²SCAN+rVV10_at_250_C": {"equation": "AlMe₃ → its products* (Al–C parted)", "doubts": ["Some of these results are doubtful; see the notes after them."], "sort": "the reaction of a pose as DFT relaxed it", "reaction_energy_eV": {"r²SCAN+rVV10": -2.14, "rev-vdW-DF2": -1.72, "optB88-vdW": -1.75, "spread": "0.42 eV (20%)"}, "vibrations": "estimated", "notes_on_the_results": {"doubts": ["No barrier was found on the path to its product, so its rate is an upper limit.", "That nothing hinders its way from the gas is the learned potential's finding alone."]}}}, "Al₂O₃": {"note": "These take the layer as given, though r²SCAN+rVV10 doesn't show it to stay at 150 or 250 or 350 °C.", "cell": "1.11 nm², with 135 atoms in the slab and its layer, 1×1 k-points and a cutoff of 540 eV", "whole_molecule": {"held_by": "bonding of its Al to the face's O", "shortest_distances_Å": {"its Al to the face's O": 1.9}, "height_of_its_Al_above_the_undisturbed_layer's_highest_heavy_atom_Å": -1.7, "bader_charge_of_the_bound_molecule_e": 0.03, "binding_energy_eV": {"r²SCAN+rVV10": -1.8, "rev-vdW-DF2": -1.58, "optB88-vdW": -1.84, "HSE06-D3(BJ)": -1.83, "ωB97M-V": -1.82, "spread": "0.26 eV (14%)"}, "vibrations": "estimated", "desorption": {"log10_prefactor_per_second_at_250_C": 18.2, "log10_rate_constant_per_second": {"r²SCAN+rVV10": [-1.8, 2.0, 4.6], "rev-vdW-DF2": [0.8, 4.2, 6.4], "optB88-vdW": [-2.3, 1.6, 4.2], "HSE06-D3(BJ)": [-2.2, 1.7], "ωB97M-V": [-2.1, 1.8]}}}, "fastest_reaction_by_r²SCAN+rVV10_at_250_C": {"equation": "O–H* + AlMe₃ → O–AlMe₂* + CH₄", "doubts": ["Some of these results are doubtful; see the notes after them."], "sort": "exchange of its Me with the face's O–H", "lengths_at_its_top_Å": {"O–H, parting": 1.19, "Al–C, parting": 2.11, "H–C, forming": 1.45, "Al–O, forming": 2.88}, "reaction_energy_with_the_by_product_in_the_gas_eV": {"r²SCAN+rVV10": -3.42, "rev-vdW-DF2": -3.16, "optB88-vdW": -3.41, "HSE06-D3(BJ)": -3.39, "ωB97M-V": -3.44, "spread": "0.28 eV (8%)"}, "desorption_barrier_of_the_by_product_eV": {"r²SCAN+rVV10": 0.24, "rev-vdW-DF2": 0.24, "optB88-vdW": 0.35, "HSE06-D3(BJ)": 0.28, "ωB97M-V": 0.27, "spread": "0.11 eV (46%)"}, "vibrations": "estimated", "log10_prefactor_per_second_at_250_C": 11.8, "notes_on_the_results": {"doubts": ["Other bonds changed too, or an inhibitor was pushed up, and the energies include that."]}}}}, "comparison": {"about": "These are calculated steps on ideal slabs, and no forecast of whether or where a film grows, even where the methods agree. A rule that we built on such steps called 22 of 50 published cases of selective deposition rightly (44%), where always saying “no selectivity” gets 25. What follows comes from the same states as the rates above. The precursor's uptake is how often an empty site gains it for at least a second. Where the bound molecule stays that long, every collision is assumed to count, less any that a calculated saddle before that state turns back. Otherwise it's the collisions times the chance of its likeliest reaction that leaves its central atom there. It has a range where a product can fall back or carry that atom off, or where the whole molecule, if it ignored its neighbours, would fill most sites but leaves within a second, as the further step that uses that state up takes a second or no time. Where r²SCAN+rVV10 has a by-product leave within that second, its calculated exit is the further step, and gives no range. By our own criterion the inhibitor stays where a lone molecule takes the layer's form within 100 s at 100 Pa, and then can't return to the gas within a second. A form that loses an H to a metal, or an acidic one to a bare metallic nitride's N or a metal's adsorbed O (whose hop to the metal is assumed), stays instead unless it's over 0.2 eV uphill in free energy, with that H adsorbed or gone as H₂ at 0.1 Pa, and always where we lack the H's energy. The layer is then taken to be complete, unless heat removes one of its molecules, or takes one over the top of a scission on a metal (other than a β hydrogen's), within a second, which may only thin it, and the precursor then has no rate. Nor has it where a form that wouldn't last crosses such a top, or loses one of two fragments other than H, sooner than it returns to the gas. Otherwise, where no form stays the surface is taken to be clean, though a few molecules may still break there, and where only another form does, whose layer wasn't calculated, the precursor has no rate. A layer is full by our own cut-off on what a further molecule gains, and a missing molecule's site is as it was before the inhibitor came. Further bonds, cross-links and reactions of a molecule's leftover ligands are left out, and only a few sorts of loss were searched. A form that has given off a by-product is assumed not to return, though on a hydroxylated oxide it might, by taking a neighbouring OH's proton.", "the_inhibitor's_fate": {"Ru(0001)": {"note": "These leave out a possible way of decomposing, which wasn't searched.", "r²SCAN+rVV10": ["thins or decomposes", "thins or decomposes", "thins or decomposes"], "rev-vdW-DF2": ["thins or decomposes", "thins or decomposes", "thins or decomposes"], "optB88-vdW": ["thins or decomposes", "thins or decomposes", "thins or decomposes"]}, "Al₂O₃": {"r²SCAN+rVV10": ["thins or decomposes", "thins or decomposes", "thins or decomposes"], "rev-vdW-DF2": ["thins or decomposes", "thins or decomposes", "thins or decomposes"], "optB88-vdW": ["stays", "thins or decomposes", "thins or decomposes"], "HSE06-D3(BJ)": ["thins or decomposes", "thins or decomposes", "thins or decomposes"], "ωB97M-V": ["thins or decomposes", "thins or decomposes", "thins or decomposes"]}}, "log10_of_the_precursor's_uptake_on_Ru(0001)_over_that_on_Al₂O₃": {"without the inhibitor": {"r²SCAN+rVV10": [0.0, 0.0, 0.0], "rev-vdW-DF2": [0.0, 0.0, 0.0], "optB88-vdW": [0.0, 0.0, 0.0], "spread": [0.0, 0.0, 0.0]}}, "at_250_C": {"the inhibitor": "By r²SCAN+rVV10, on Ru(0001) the inhibitor thins or decomposes, and on Al₂O₃ it thins or decomposes. On Ru(0001) heat breaks up a better-held molecule of the layer in very roughly 10^-11 s (C₅H₁₄NSi* → CH₂* + C₄H₁₂NSi*, -0.7 eV), though its fragments may rejoin. What that leaves can differ from the calculated gap. On Ru(0001) H₂O removes a better-held molecule of the layer in about 10^1 s (C₅H₁₄NSi* + H₂O → SiMe₃(NMe₂) + OH*, +0.9 eV), which may only thin it, as it's crowded. What that leaves can differ from the calculated gap. On Al₂O₃ heat removes a better-held molecule of the layer in about 10^-4 s (C₃H₉OSi* + H* → C₃H₁₀OSi, +1.6 eV). What that leaves can differ from the calculated gap. On Al₂O₃ H₂O removes a better-held molecule of the layer in very roughly 10^2 s (C₃H₉OSi* + H₂O → C₃H₁₀OSi + OH*, +0.6 eV). What that leaves can differ from the calculated gap.", "without the inhibitor": "By r²SCAN+rVV10, on Ru(0001) the precursor binds by 2.3 eV and stays, and is assumed to be taken up at every collision, which is an upper limit, as any barrier on its way in is left out. On Al₂O₃ the precursor is taken up by reacting (O–H* + AlMe₃ → O–AlMe₂* + CH₄), at about 10^4 s⁻¹. Its calculated uptake is within tenfold on the two by all 3 methods. It's over 1 s⁻¹ on both by all 3 methods."}}, "run_times": {"about": "Measured hours of all the calculations that this pair draws on, most of which other records share. A card is a GPU.", "programs": ["dft", "dft", "PET-MAD-S 1.6.0", "simple-dftd3 1.7"], "r²SCAN+rVV10": {"core_hours": 1757.41}, "rev-vdW-DF2": {"core_hours": 186.87}, "optB88-vdW": {"core_hours": 238.58}, "HSE06-D3(BJ)": {"core_hours": 36.14, "card_hours": 0.16}, "ωB97M-V": {"core_hours": 85.61, "card_hours": 0.23}, "searches, and other runs": {"core_hours": 714.95, "card_hours": 0.32}}}